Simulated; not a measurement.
{"formula": "Y3Ni19B10", "space_group": "C2/m", "property": "Bader charges", "method": {"name": "r²SCAN, with Bader's analysis of the density", "program": "our DFT code", "known_error": "In our tests on over 100 crystals, our DFT code's and VASP's mean charges of an element differed by 0.01 e in the median, and by about 0.3 e at most, in perchlorates, where our DFT code's match a calculation with all the electrons."}, "notes": ["Sites are numbered by element in the order of the structure's list, and are given only where an element's atoms differ by 0.05 e or more.", "A Bader charge is not an oxidation state: in a salt it's usually smaller, and in an alloy it also counts how the atoms share the space.", "Our own script averages the atoms' charges, and gives any maximum of the density on a bond between two like atoms of a non-metal or metalloid to those atoms.", "Electrons between the atoms, as in an electride, count as an atom's unless the density has a maximum there."], "structure": {"cell": {"a": 13.057, "b": 8.67, "c": 5.731, "beta": 91.44}, "sites": [["Y", "2a", 0, 0, 0], ["Y", "4i", 0.3745, 0, 0.6123], ["Ni", "2c", 0, 0, 0.5], ["Ni", "4i", 0.1625, 0, 0.7012], ["Ni", "4i", 0.1839, 0, 0.2701], ["Ni", "4i", 0.3781, 0, 0.1246], ["Ni", "8j", 0.0299, 0.258, 0.6988], ["Ni", "8j", 0.1281, 0.25, 0.0741], ["Ni", "8j", 0.2183, 0.2634, 0.6986], ["B", "4g", 0, 0.382, 0], ["B", "8j", 0.1181, 0.1817, 0.43], ["B", "8j", 0.2455, 0.1038, 0.9738]], "relaxed_in": "r²SCAN", "starting_structure": "a calculated one from the Materials Project"}, "values": {"mean_charges_e": {"Y": 1.75, "Ni": -0.1, "B": -0.33}, "charges_of_unlike_sites_e": {"Y1": 1.68, "Y2": 1.78, "Ni1": -0.04, "Ni2": -0.03, "Ni3": -0.11, "Ni4": -0.12, "Ni5": -0.19, "Ni6": -0.13, "Ni7": -0.03, "B1": -0.33, "B2": -0.39, "B3": -0.27}, "mean_basin_volumes_Å3": {"Y": 13.1, "Ni": 10.9, "B": 7.9}}, "ground_state": {"method": "r²SCAN", "program": "our DFT code", "energy_above_hull_meV_per_atom": 13, "magnetic_order": "none"}, "run_times": {"this_property": ["Our DFT code, r²SCAN single point with Bader charges (32 atoms, 288 k-points): 80 s on 16 vCPUs (AMD EPYC)."]}}